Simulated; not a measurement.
{"series": "on Si(100)-(2×1), with one H on each dimer atom: GaL₃ swaps L for the hydrogen of Si–H", "what_changes": "the ligand L", "about": "These values are gathered from the members' own records, and the series may have further members that aren't given here. A pair of members is compared in the methods that have both. The methods disagree on it if two put it in opposite orders, each by more than any stated margin, and it's otherwise too close to tell if one is within that margin. Signs are counted likewise. A percentage is null where the mean size is within the margin. Agreement between methods doesn't show that they're right.", "quantities": [{"quantity": "the barrier from the lowest earlier minimum on the surface to the saddle, in eV", "methods_and_checks": ["Plane-wave PAW DFT on slabs in VASP 6.6.1, with no zero-point terms. A learned potential proposed the structures, r²SCAN+rVV10 converged them, and any other method is a single point on those. This sort of step hasn't been checked against measurements. Where 17 of our saddles' energies from the gas were set against experiments, mostly for small molecules on silicon and metals, r²SCAN+rVV10 was off by 0.38 eV on average (70% of their mean size), and too low in 16. On the same structures the error was 0.30 eV (55%) in rev-vdW-DF2, 0.28 eV (51%) in RPBE. These checks, and any counts of repeated searches, are from calculations in our DFT code, another code. On our DFT code's structures for 81 cases, VASP's barriers and energies differed from that code's by a mean 0.016 eV in r²SCAN+rVV10 (1.4% of their mean size), by 0.009 eV or less in HSE06-D3(BJ) and RPBE (under 1%), and by 0.031 eV in rev-vdW-DF2 (3%). In the 38 quickest of 64 cases that were repeated whole, r²SCAN+rVV10's values differed by a median 0.013 eV (1%). But three of those searches ended with another path or site, and had values up to fourfold, or 1.5 eV, apart. RPBE has no dispersion term, so can put a state that dispersion binds, as it does a large adsorbed molecule, far too high. The methods' agreement is therefore also counted without it. A value “on a cluster” is a hybrid's on the slab, corrected to the named method on a cluster that is cut from it, and so isn't independent of that hybrid's."], "members": [{"member": "Et", "r²SCAN+rVV10": 1.09, "HSE06-D3(BJ)": 1.15, "rev-vdW-DF2": 1.07, "RPBE": 1.47, "ωB97M-V on a cluster": 1.24}, {"member": "Me", "r²SCAN+rVV10": 1.1, "HSE06-D3(BJ)": 1.12, "rev-vdW-DF2": 1.06, "RPBE": 1.44, "ωB97M-V on a cluster": 1.23}], "agreement": {"margin": 0.03, "all methods but RPBE and ωB97M-V on a cluster": {"on_each_member's_sign": {"agree": 2, "disagree": 0}, "on_each_pair's_order": {"agree": 0, "disagree": 0, "too_close_to_tell": 1}}, "all methods": {"on_each_member's_sign": {"agree": 2, "disagree": 0}, "on_each_pair's_order": {"agree": 0, "disagree": 0, "too_close_to_tell": 1}}, "HSE06-D3(BJ) against r²SCAN+rVV10": {"on_each_member's_sign": {"agree": 2, "disagree": 0}, "on_each_pair's_order": {"agree": 0, "disagree": 0, "too_close_to_tell": 1}, "mean_difference": 0.04, "mean_absolute_difference_as_percent_of_the_mean_size": 3.7, "mean_absolute_difference_in_changes_between_members_as_percent_of_their_mean_size": null}, "rev-vdW-DF2 against r²SCAN+rVV10": {"on_each_member's_sign": {"agree": 2, "disagree": 0}, "on_each_pair's_order": {"agree": 0, "disagree": 0, "too_close_to_tell": 1}, "mean_difference": -0.03, "mean_absolute_difference_as_percent_of_the_mean_size": 2.7, "mean_absolute_difference_in_changes_between_members_as_percent_of_their_mean_size": null}, "RPBE against r²SCAN+rVV10": {"on_each_member's_sign": {"agree": 2, "disagree": 0}, "on_each_pair's_order": {"agree": 0, "disagree": 0, "too_close_to_tell": 1}, "mean_difference": 0.36, "mean_absolute_difference_as_percent_of_the_mean_size": 32.9, "mean_absolute_difference_in_changes_between_members_as_percent_of_their_mean_size": null}, "ωB97M-V on a cluster against r²SCAN+rVV10": {"on_each_member's_sign": {"agree": 2, "disagree": 0}, "on_each_pair's_order": {"agree": 0, "disagree": 0, "too_close_to_tell": 1}, "mean_difference": 0.14, "mean_absolute_difference_as_percent_of_the_mean_size": 12.8, "mean_absolute_difference_in_changes_between_members_as_percent_of_their_mean_size": null}}}, {"quantity": "the largest rise on the whole way from the reactants to the products, any desorption included, in eV", "methods_and_checks": ["Plane-wave PAW DFT on slabs in VASP 6.6.1, with no zero-point terms. A learned potential proposed the structures, r²SCAN+rVV10 converged them, and any other method is a single point on those. This sort of step hasn't been checked against measurements. Where 17 of our saddles' energies from the gas were set against experiments, mostly for small molecules on silicon and metals, r²SCAN+rVV10 was off by 0.38 eV on average (70% of their mean size), and too low in 16. On the same structures the error was 0.30 eV (55%) in rev-vdW-DF2, 0.28 eV (51%) in RPBE. These checks, and any counts of repeated searches, are from calculations in our DFT code, another code. On our DFT code's structures for 81 cases, VASP's barriers and energies differed from that code's by a mean 0.016 eV in r²SCAN+rVV10 (1.4% of their mean size), by 0.009 eV or less in HSE06-D3(BJ) and RPBE (under 1%), and by 0.031 eV in rev-vdW-DF2 (3%). In the 38 quickest of 64 cases that were repeated whole, r²SCAN+rVV10's values differed by a median 0.013 eV (1%). But three of those searches ended with another path or site, and had values up to fourfold, or 1.5 eV, apart. RPBE has no dispersion term, so can put a state that dispersion binds, as it does a large adsorbed molecule, far too high. The methods' agreement is therefore also counted without it. A value “on a cluster” is a hybrid's on the slab, corrected to the named method on a cluster that is cut from it, and so isn't independent of that hybrid's."], "members": [{"member": "Et", "r²SCAN+rVV10": 1.09, "HSE06-D3(BJ)": 1.15, "rev-vdW-DF2": 1.07, "RPBE": 1.87, "ωB97M-V on a cluster": 1.24}, {"member": "Me", "r²SCAN+rVV10": 1.1, "HSE06-D3(BJ)": 1.12, "rev-vdW-DF2": 1.06, "RPBE": 1.7, "ωB97M-V on a cluster": 1.23}], "agreement": {"margin": 0.03, "all methods but RPBE and ωB97M-V on a cluster": {"on_each_member's_sign": {"agree": 2, "disagree": 0}, "on_each_pair's_order": {"agree": 0, "disagree": 0, "too_close_to_tell": 1}}, "all methods": {"on_each_member's_sign": {"agree": 2, "disagree": 0}, "on_each_pair's_order": {"agree": 0, "disagree": 0, "too_close_to_tell": 1}}, "HSE06-D3(BJ) against r²SCAN+rVV10": {"on_each_member's_sign": {"agree": 2, "disagree": 0}, "on_each_pair's_order": {"agree": 0, "disagree": 0, "too_close_to_tell": 1}, "mean_difference": 0.04, "mean_absolute_difference_as_percent_of_the_mean_size": 3.7, "mean_absolute_difference_in_changes_between_members_as_percent_of_their_mean_size": null}, "rev-vdW-DF2 against r²SCAN+rVV10": {"on_each_member's_sign": {"agree": 2, "disagree": 0}, "on_each_pair's_order": {"agree": 0, "disagree": 0, "too_close_to_tell": 1}, "mean_difference": -0.03, "mean_absolute_difference_as_percent_of_the_mean_size": 2.7, "mean_absolute_difference_in_changes_between_members_as_percent_of_their_mean_size": null}, "RPBE against r²SCAN+rVV10": {"on_each_member's_sign": {"agree": 2, "disagree": 0}, "on_each_pair's_order": {"agree": 0, "disagree": 0, "too_close_to_tell": 1}, "mean_difference": 0.69, "mean_absolute_difference_as_percent_of_the_mean_size": 63.0, "mean_absolute_difference_in_changes_between_members_as_percent_of_their_mean_size": null}, "ωB97M-V on a cluster against r²SCAN+rVV10": {"on_each_member's_sign": {"agree": 2, "disagree": 0}, "on_each_pair's_order": {"agree": 0, "disagree": 0, "too_close_to_tell": 1}, "mean_difference": 0.14, "mean_absolute_difference_as_percent_of_the_mean_size": 12.8, "mean_absolute_difference_in_changes_between_members_as_percent_of_their_mean_size": null}}}, {"quantity": "the saddle's energy from the gas, in eV", "methods_and_checks": ["Plane-wave PAW DFT on slabs in VASP 6.6.1, with no zero-point terms. A learned potential proposed the structures, r²SCAN+rVV10 converged them, and any other method is a single point on those. This sort of step hasn't been checked against measurements. Where 17 of our saddles' energies from the gas were set against experiments, mostly for small molecules on silicon and metals, r²SCAN+rVV10 was off by 0.38 eV on average (70% of their mean size), and too low in 16. On the same structures the error was 0.30 eV (55%) in rev-vdW-DF2, 0.28 eV (51%) in RPBE. These checks, and any counts of repeated searches, are from calculations in our DFT code, another code. On our DFT code's structures for 81 cases, VASP's barriers and energies differed from that code's by a mean 0.016 eV in r²SCAN+rVV10 (1.4% of their mean size), by 0.009 eV or less in HSE06-D3(BJ) and RPBE (under 1%), and by 0.031 eV in rev-vdW-DF2 (3%). In the 38 quickest of 64 cases that were repeated whole, r²SCAN+rVV10's values differed by a median 0.013 eV (1%). But three of those searches ended with another path or site, and had values up to fourfold, or 1.5 eV, apart. RPBE has no dispersion term, so can put a state that dispersion binds, as it does a large adsorbed molecule, far too high. The methods' agreement is therefore also counted without it. A value “on a cluster” is a hybrid's on the slab, corrected to the named method on a cluster that is cut from it, and so isn't independent of that hybrid's."], "members": [{"member": "Et", "r²SCAN+rVV10": 0.47, "HSE06-D3(BJ)": 0.39, "rev-vdW-DF2": 0.43, "RPBE": 1.87, "ωB97M-V on a cluster": 0.55}, {"member": "Me", "r²SCAN+rVV10": 0.64, "HSE06-D3(BJ)": 0.57, "rev-vdW-DF2": 0.62, "RPBE": 1.7, "ωB97M-V on a cluster": 0.75}], "agreement": {"margin": 0.03, "all methods but RPBE and ωB97M-V on a cluster": {"on_each_member's_sign": {"agree": 2, "disagree": 0}, "on_each_pair's_order": {"agree": 1, "disagree": 0}}, "all methods": {"on_each_member's_sign": {"agree": 2, "disagree": 0}, "on_each_pair's_order": {"agree": 0, "disagree": 1}}, "HSE06-D3(BJ) against r²SCAN+rVV10": {"on_each_member's_sign": {"agree": 2, "disagree": 0}, "on_each_pair's_order": {"agree": 1, "disagree": 0}, "mean_difference": -0.075, "mean_absolute_difference_as_percent_of_the_mean_size": 13.5, "mean_absolute_difference_in_changes_between_members_as_percent_of_their_mean_size": 5.9}, "rev-vdW-DF2 against r²SCAN+rVV10": {"on_each_member's_sign": {"agree": 2, "disagree": 0}, "on_each_pair's_order": {"agree": 1, "disagree": 0}, "mean_difference": -0.03, "mean_absolute_difference_as_percent_of_the_mean_size": 5.4, "mean_absolute_difference_in_changes_between_members_as_percent_of_their_mean_size": 11.8}, "RPBE against r²SCAN+rVV10": {"on_each_member's_sign": {"agree": 2, "disagree": 0}, "on_each_pair's_order": {"agree": 0, "disagree": 1}, "mean_difference": 1.23, "mean_absolute_difference_as_percent_of_the_mean_size": 221.6, "mean_absolute_difference_in_changes_between_members_as_percent_of_their_mean_size": 200.0}, "ωB97M-V on a cluster against r²SCAN+rVV10": {"on_each_member's_sign": {"agree": 2, "disagree": 0}, "on_each_pair's_order": {"agree": 1, "disagree": 0}, "mean_difference": 0.095, "mean_absolute_difference_as_percent_of_the_mean_size": 17.1, "mean_absolute_difference_in_changes_between_members_as_percent_of_their_mean_size": 17.6}}}, {"quantity": "the adsorption energy, in eV", "methods_and_checks": ["Plane-wave PAW DFT on slabs in VASP 6.6.1, with no zero-point terms. A learned potential proposed the structures, r²SCAN+rVV10 converged them, and any other method is a single point on those. This sort of step hasn't been checked against measurements. Where 17 of our saddles' energies from the gas were set against experiments, mostly for small molecules on silicon and metals, r²SCAN+rVV10 was off by 0.38 eV on average (70% of their mean size), and too low in 16. On the same structures the error was 0.30 eV (55%) in rev-vdW-DF2, 0.28 eV (51%) in RPBE. These checks, and any counts of repeated searches, are from calculations in our DFT code, another code. On our DFT code's structures for 81 cases, VASP's barriers and energies differed from that code's by a mean 0.016 eV in r²SCAN+rVV10 (1.4% of their mean size), by 0.009 eV or less in HSE06-D3(BJ) and RPBE (under 1%), and by 0.031 eV in rev-vdW-DF2 (3%). In the 38 quickest of 64 cases that were repeated whole, r²SCAN+rVV10's values differed by a median 0.013 eV (1%). But three of those searches ended with another path or site, and had values up to fourfold, or 1.5 eV, apart. RPBE has no dispersion term, so can put a state that dispersion binds, as it does a large adsorbed molecule, far too high. The methods' agreement is therefore also counted without it. A value “on a cluster” is a hybrid's on the slab, corrected to the named method on a cluster that is cut from it, and so isn't independent of that hybrid's."], "members": [{"member": "Et", "r²SCAN+rVV10": -0.63, "HSE06-D3(BJ)": -0.76, "rev-vdW-DF2": -0.64, "RPBE": 0.4, "ωB97M-V on a cluster": -0.69}, {"member": "Me", "r²SCAN+rVV10": -0.46, "HSE06-D3(BJ)": -0.55, "rev-vdW-DF2": -0.45, "RPBE": 0.26, "ωB97M-V on a cluster": -0.48}], "agreement": {"margin": 0.03, "all methods but RPBE and ωB97M-V on a cluster": {"on_each_member's_sign": {"agree": 2, "disagree": 0}, "on_each_pair's_order": {"agree": 1, "disagree": 0}}, "all methods": {"on_each_member's_sign": {"agree": 0, "disagree": 2}, "on_each_pair's_order": {"agree": 0, "disagree": 1}}, "HSE06-D3(BJ) against r²SCAN+rVV10": {"on_each_member's_sign": {"agree": 2, "disagree": 0}, "on_each_pair's_order": {"agree": 1, "disagree": 0}, "mean_difference": -0.11, "mean_absolute_difference_as_percent_of_the_mean_size": 20.2, "mean_absolute_difference_in_changes_between_members_as_percent_of_their_mean_size": 23.5}, "rev-vdW-DF2 against r²SCAN+rVV10": {"on_each_member's_sign": {"agree": 2, "disagree": 0}, "on_each_pair's_order": {"agree": 1, "disagree": 0}, "mean_difference": 0.0, "mean_absolute_difference_as_percent_of_the_mean_size": 1.8, "mean_absolute_difference_in_changes_between_members_as_percent_of_their_mean_size": 11.8}, "RPBE against r²SCAN+rVV10": {"on_each_member's_sign": {"agree": 0, "disagree": 2}, "on_each_pair's_order": {"agree": 0, "disagree": 1}, "mean_difference": 0.875, "mean_absolute_difference_as_percent_of_the_mean_size": 160.6, "mean_absolute_difference_in_changes_between_members_as_percent_of_their_mean_size": 182.4}, "ωB97M-V on a cluster against r²SCAN+rVV10": {"on_each_member's_sign": {"agree": 2, "disagree": 0}, "on_each_pair's_order": {"agree": 1, "disagree": 0}, "mean_difference": -0.04, "mean_absolute_difference_as_percent_of_the_mean_size": 7.3, "mean_absolute_difference_in_changes_between_members_as_percent_of_their_mean_size": 23.5}}}, {"quantity": "the reaction energy, in eV", "methods_and_checks": ["Plane-wave PAW DFT on slabs in VASP 6.6.1, with no zero-point terms. A learned potential proposed the structures, r²SCAN+rVV10 converged them, and any other method is a single point on those. This sort of step hasn't been checked against measurements. Where 17 of our saddles' energies from the gas were set against experiments, mostly for small molecules on silicon and metals, r²SCAN+rVV10 was off by 0.38 eV on average (70% of their mean size), and too low in 16. On the same structures the error was 0.30 eV (55%) in rev-vdW-DF2, 0.28 eV (51%) in RPBE. These checks, and any counts of repeated searches, are from calculations in our DFT code, another code. On our DFT code's structures for 81 cases, VASP's barriers and energies differed from that code's by a mean 0.016 eV in r²SCAN+rVV10 (1.4% of their mean size), by 0.009 eV or less in HSE06-D3(BJ) and RPBE (under 1%), and by 0.031 eV in rev-vdW-DF2 (3%). In the 38 quickest of 64 cases that were repeated whole, r²SCAN+rVV10's values differed by a median 0.013 eV (1%). But three of those searches ended with another path or site, and had values up to fourfold, or 1.5 eV, apart. RPBE has no dispersion term, so can put a state that dispersion binds, as it does a large adsorbed molecule, far too high. The methods' agreement is therefore also counted without it. A value “on a cluster” is a hybrid's on the slab, corrected to the named method on a cluster that is cut from it, and so isn't independent of that hybrid's."], "members": [{"member": "Et", "note": "In RPBE another of its products lies lower.", "r²SCAN+rVV10": -0.27, "HSE06-D3(BJ)": -0.32, "rev-vdW-DF2": -0.29, "RPBE": 0.01}, {"member": "Me", "r²SCAN+rVV10": -0.14, "HSE06-D3(BJ)": -0.18, "rev-vdW-DF2": -0.17, "RPBE": -0.03}], "agreement": {"margin": 0.03, "all methods but RPBE": {"on_each_member's_sign": {"agree": 2, "disagree": 0}, "on_each_pair's_order": {"agree": 1, "disagree": 0}}, "all methods": {"on_each_member's_sign": {"agree": 0, "disagree": 0, "too_close_to_tell": 2}, "on_each_pair's_order": {"agree": 0, "disagree": 1}}, "HSE06-D3(BJ) against r²SCAN+rVV10": {"on_each_member's_sign": {"agree": 2, "disagree": 0}, "on_each_pair's_order": {"agree": 1, "disagree": 0}, "mean_difference": -0.045, "mean_absolute_difference_as_percent_of_the_mean_size": 22.0, "mean_absolute_difference_in_changes_between_members_as_percent_of_their_mean_size": 7.7}, "rev-vdW-DF2 against r²SCAN+rVV10": {"on_each_member's_sign": {"agree": 2, "disagree": 0}, "on_each_pair's_order": {"agree": 1, "disagree": 0}, "mean_difference": -0.025, "mean_absolute_difference_as_percent_of_the_mean_size": 12.2, "mean_absolute_difference_in_changes_between_members_as_percent_of_their_mean_size": 7.7}, "RPBE against r²SCAN+rVV10": {"on_each_member's_sign": {"agree": 0, "disagree": 0, "too_close_to_tell": 2}, "on_each_pair's_order": {"agree": 0, "disagree": 1}, "mean_difference": 0.195, "mean_absolute_difference_as_percent_of_the_mean_size": 95.1, "mean_absolute_difference_in_changes_between_members_as_percent_of_their_mean_size": 130.8}}}]}